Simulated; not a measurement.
{"formula": "CaZrO3", "space_group": "Pm-3m", "property": "relaxed structure and ground state", "method": {"name": "vdW-DF3-opt2", "program": "VASP 6.6.1", "in_general": "The crystal is relaxed with density functional theory in VASP, a plane-wave PAW code, using vdW-DF3-opt2, a nonlocal van der Waals functional, with spin. DFT starts from a learned potential's guess (PET-MAD or PET-OMat) where that lies near the starting structure, and from the starting structure too where the guess goes far. A few collinear magnetic orders are tried wherever a moment survives, and the relaxation keeps the starting symmetry unless such an order lowers it. All this is at 0 K, for perfectly ordered crystals, without zero-point energy, spin–orbit coupling or a Hubbard U. VASP gives the energies, forces and stresses, and our own optimiser moves the atoms and the cell, with the stress corrected for the finite cutoff."}, "structure": {"cell": {"a": 4.111}, "sites": [["Ca", "1a", 0, 0, 0], ["Zr", "1b", 0.5, 0.5, 0.5], ["O", "3c", 0, 0.5, 0.5]], "relaxed_in": "vdW-DF3-opt2", "starting_structure": "a calculated one from the Materials Project", "before_relaxation": {"space_group": "Pm-3m", "cell": {"a": 4.137}, "sites": [["Ca", "1a", 0, 0, 0], ["Zr", "1b", 0.5, 0.5, 0.5], ["O", "3c", 0, 0.5, 0.5]]}}, "values": {"volume_Å3_per_atom": 13.9, "density_g_per_cm3": 4.28, "formation_energy_eV_per_atom": -3.343, "band_gap_eV": 3.34, "least_direct_gap_eV": 3.64, "magnetic_order": "none"}, "notes_on_the_results": {"notes": ["Relaxed CaZrO₃: space group Pm-3m, 5 atoms in the primitive cell, 13.90 Å³ per atom, 4.28 g/cm³", "Neighbours: Ca has 12 O at 2.91 Å [CaO₁₂ cuboctahedron]. Zr has 6 O at 2.06 Å [ZrO₆ octahedron]. O has 2 Zr at 2.06 Å (180° apart) and 4 Ca at 2.91 Å. The shortest Ca–Zr distance is 3.56 Å.", "Formation energy: −3.343 eV per atom, from fcc Ca (space group Fm-3m), hcp Zr (space group P6_3/mmc) and O₂ molecules.", "Magnetism: no moments survive from a start with parallel spins.", "Band gap (vdW-DF3-opt2): 3.34 eV, indirect, from R to Γ. The least direct gap is 3.64 eV, at Γ."], "on_the_method": {"caveats": ["At room temperature the crystal is orthorhombic, so a measurement may be of that form and not of this one."]}}, "run_times": {"this_calculation": ["The learned potential PET-MAD, first guess at the structure, which DFT may not use (5 atoms): 21 s on 4 vCPUs (AMD EPYC).", "VASP, vdW-DF3-opt2 single point, 2 runs (5 atoms): 18 s (5×5×5 k-mesh, spin-polarised, light settings) and 20 s (250 k-points) on 16 vCPUs.", "The learned potential PET-OMat, finite-difference Hessian to precondition DFT's relaxation (5 atoms): 8 s on 4 vCPUs (Intel Xeon).", "VASP, vdW-DF3-opt2 relaxation (5 atoms, 5×5×5 k-mesh, 3 steps): 32 s on 16 vCPUs (Intel Xeon).", "VASP, vdW-DF3-opt2 single point with band energies (5 atoms, 128 k-points, bands at 52 k-points): 25 s on 16 vCPUs (Intel Xeon).", "Together these used 27 vCPU-minutes."]}}